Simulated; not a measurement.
{"formula": "AgAsS2", "space_group": "C2/c", "property": "electric field gradients and quadrupole couplings", "method": {"name": "r²SCAN", "program": "dft", "known_error": "In our tests on 74 crystals, 83 quadrupole couplings of various elements lay typically 10% from the measured ones, and within 25% four times in five, though small ones can be far off."}, "notes": ["The gradients are for atoms at rest. Vzz is the tensor's principal value of largest size. A coupling is the size of eQVzz/h, for the isotope's tabulated quadrupole moment Q (Stone, IAEA, INDC(NDS)-0833, 2021). A site's number counts its element's sites in the structure's order.", "The remaining notes are on the crystal's structure and ground state.", "A crystal with this formula and space group has been made, but this one began from another, predicted structure, and needn't have the same arrangement of atoms.", "r²SCAN puts Cu's and Ag's filled d levels too high, so such a compound's gap is typically 0.6 to 1.1 eV too narrow, and can close."], "values": {"sites": {"Ag1": {"Vzz_1e21_V_per_m2": -19.9, "asymmetry": 0.37}, "Ag2": {"Vzz_1e21_V_per_m2": -6.85, "asymmetry": 0.02}, "As": {"Vzz_1e21_V_per_m2": -18.0, "asymmetry": 0.31, "Vzz_axis": "at 47° to its shortest bond (to S)", "isotope": "75As", "quadrupole_coupling_size_MHz": 136, "highest_NQR_line_MHz": 68.8}, "S1": {"Vzz_1e21_V_per_m2": 13.8, "asymmetry": 0.48, "isotope": "33S", "quadrupole_coupling_size_MHz": 23.1, "highest_NQR_line_MHz": 12.0}, "S2": {"Vzz_1e21_V_per_m2": -14.8, "asymmetry": 0.6, "isotope": "33S", "quadrupole_coupling_size_MHz": 24.9, "highest_NQR_line_MHz": 13.1}}}, "structure": {"cell": {"a": 12.725, "b": 4.518, "c": 12.698, "beta": 93.53}, "sites": [["Ag", "4a", 0, 0, 0], ["Ag", "4e", 0, 0.421, 0.25], ["As", "8f", 0.2309, 0.067, 0.8612], ["S", "8f", 0.1012, 0.36, 0.9116], ["S", "8f", 0.1548, 0.077, 0.198]], "relaxed_in": "r²SCAN", "starting_structure": "a calculated one from the Open Quantum Materials Database"}, "ground_state": {"method": "r²SCAN", "program": "dft", "energy_above_hull_meV_per_atom": 0, "magnetic_order": "none"}, "notes_on_the_results": {"notes": ["By Löwdin's projections, As's p orbital along the axis of Vzz holds 1.09 electrons, and the two across it 0.81 each on average. These counts move charge from anions to cations, so they compare only between sites with like neighbours, and to about 0.03 electron. In our tests such counts followed large changes of a gradient, but not always those of about 10%."]}, "run_times": {"this_property": ["r²SCAN single point with electric field gradients (16 atoms, 108 k-points): 10 s on 16 vCPUs (AMD EPYC).", "r²SCAN single point (16 atoms, 108 k-points): 12 s on 16 vCPUs (AMD EPYC).", "Together these used 5.9 vCPU-minutes."]}}